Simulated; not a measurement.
{"formula": "PdPtS2", "space_group": "Pmna", "property": "Bader charges", "method": {"name": "r²SCAN, with Bader's analysis of the density", "program": "our DFT code", "known_error": "In our tests on over 100 crystals, our DFT code's and VASP's mean charges of an element differed by 0.01 e in the median, and by about 0.3 e at most, in perchlorates, where our DFT code's match a calculation with all the electrons."}, "notes": ["A Bader charge is not an oxidation state: in a salt it's usually smaller, and in an alloy it also counts how the atoms share the space.", "Our own script averages the atoms' charges, and gives any maximum of the density on a bond between two like atoms of a non-metal or metalloid to those atoms.", "The values leave out spin–orbit coupling.", "The remaining notes are on the crystal's structure and ground state.", "The ground state's two gaps alone don't show whether spin–orbit coupling has inverted the bands."], "caution": "The crystal's structure or ground state is in some doubt; see the notes after the results.", "values": {"mean_charges_e": {"Pd": 0.41, "Pt": 0.3, "S": -0.35}, "mean_basin_volumes_Å3": {"Pd": 18.3, "Pt": 21.1, "S": 17.9}}, "structure": {"cell": {"a": 6.145, "b": 4.956, "c": 4.927}, "sites": [["Pd", "2a", 0, 0, 0], ["Pt", "2c", 0.5, 0.5, 0], ["S", "4g", 0.25, 0.252, 0.25]], "relaxed_in": "r²SCAN", "starting_structure": "a calculated one, made by putting other elements into a structure from the Materials Project or the Crystallography Open Database and relaxing it with the learned potential PET-OMat"}, "ground_state": {"method": "r²SCAN", "program": "our DFT code", "energy_above_hull_meV_per_atom": 2, "magnetic_order": "none"}, "notes_on_the_results": {"notes": ["The remaining notes are on the crystal's structure and ground state.", "In r²SCAN, a gap as narrow as this crystal's is often half the real one, or less."]}, "run_times": {"this_property": ["Our DFT code, r²SCAN single point with Bader charges (8 atoms, 240 k-points): 13 s on 4 vCPUs (AMD EPYC)."]}}